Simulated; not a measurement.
{"formula": "Au8Ge3Bi3", "space_group": "C2/m", "property": "plasma frequency and Fermi velocity", "method": {"name": "r²SCAN", "program": "The DFT code and BoltzTraP2 26.3.1", "known_error": "In our tests on 28 metals, its plasma frequencies missed the measured ones by 13% in the median and were mostly too high, most of all in the magnets Fe and FeSn, at 1.7 and 2.6 times the measured."}, "notes": ["BoltzTraP2 interpolated the bands from 3946 irreducible k-points. The sums over the Fermi surface are at 300 K, without spin–orbit coupling. The plasma frequency is Drude's, unscreened. All electrons are taken to have one mean free path λ, which isn't calculated. Correlations that make electrons heavier are left out."], "values": {"plasma_frequency_eV": 4.86, "rms_fermi_velocity_1e5_m_per_s": 7.14, "resistivity_times_mean_free_path_1e-16_ohm_m2": 15.9, "lowest_plasma_frequency_eV": 3.85, "highest_plasma_frequency_eV": 5.44, "resistivity_times_mean_free_path_along_best_axis_1e-16_ohm_m2": 13.2, "resistivity_times_mean_free_path_along_worst_axis_1e-16_ohm_m2": 23.2}, "structure": {"cell": {"a": 16.344, "b": 4.25, "c": 9.921, "beta": 117.99}, "sites": [["Au", "4i", 0.1223, 0, 0.9045], ["Au", "4i", 0.1323, 0, 0.3652], ["Au", "4i", 0.3816, 0, 0.287], ["Au", "4i", 0.4719, 0, 0.8177], ["Ge", "2a", 0, 0, 0], ["Ge", "4i", 0.315, 0, 0.4723], ["Bi", "2c", 0, 0, 0.5], ["Bi", "4i", 0.2928, 0, 0.879]], "relaxed_in": "r²SCAN", "starting_structure": "a calculated one from the Alexandria database"}, "ground_state": {"method": "r²SCAN", "program": "dft", "energy_above_hull_meV_per_atom": 79, "magnetic_order": "none"}, "notes_on_the_results": {"notes": ["The plasma frequency is 5.44 eV along b, 5.15 at 7° from a and 3.85 at 7° from the normal to the ab plane, with a root mean square of 4.86. On their own k-mesh, these sums have 0.39 states per eV and atom at the Fermi level.", "The resistivity times λ is 13.2 × 10⁻¹⁶ Ω m² along b, 14.3 at 7° from a and 23.2 at 7° from the normal to the ab plane, with a harmonic mean of 15.9."]}, "run_times": {"this_property": ["r²SCAN single point with band energies, 14 runs (14 atoms, 144 k-points): from 13 s (bands at 69 k-points) to 2.4 min (bands at 789 k-points) on 16 vCPUs (Intel Xeon), summing to 20 min.", "BoltzTraP2, band interpolation and Boltzmann transport, 4 runs (14 atoms, 8 bands): from 5 s (69 irreducible k-points) to 11 s (1,453 irreducible k-points) on 4 vCPUs (AMD EPYC), summing to 30 s.", "BoltzTraP2, band interpolation and Boltzmann transport (14 atoms, 8 bands, 3,946 irreducible k-points): 32 s on 32 vCPUs (AMD EPYC).", "Together these used 5.5 vCPU-hours."]}}